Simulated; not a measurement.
{"formula": "CuN3", "space_group": "I4_1/a", "property": "cell", "units": {"volume": "Å³ per atom", "a": "Å", "c": "Å"}, "notes": ["A calculated cell leaves out zero-point and thermal expansion, unless its method names them.", "The starting structure is a measured one from the Crystallography Open Database, with 16 atoms in the primitive cell.", "A method without structure_from relaxed the crystal itself. Its time sums all of its runs on this crystal, with any search of magnetic orders. A method with structure_from starts from that ground state, whose runs its time leaves out, and so does one with relaxed_again_from, which then relaxes the crystal by its own method. Runs on elements and free atoms, which many crystals share, are mostly left out too. Machines differ, so like runs' times can differ severalfold. K-points are counted before symmetry."], "calculated": {"the local density approximation": [{"method": "LDA", "program": "our DFT code", "values": {"volume": 10.52}, "vCPU_hours": 0.21, "longest_run": "Our DFT code, LDA relaxation (16 atoms, 45 k-points, 20 steps): 47 s on 4 vCPUs (AMD EPYC)"}], "GGAs": [{"method": "AM05", "program": "VASP 6.6.1", "caution": "Some of these results are doubtful; see the notes after them.", "values": {"volume": 49.17, "a": 16.452, "c": 5.813}, "notes_on_the_results": {"notes": ["Its relaxation moved far from the starting structure, so its bonding may differ from the real crystal's."]}}, {"method": "BLYP", "program": "our DFT code", "values": {"volume": 60.52}, "vCPU_hours": 1.0, "longest_run": "Our DFT code, BLYP relaxation (16 atoms, 24 k-points, 34 steps): 3.0 min on 4 vCPUs (AMD EPYC)"}, {"method": "PBE", "program": "VASP 6.6.1", "values": {"volume": 19.67}}, {"method": "PBE", "program": "our DFT code", "values": {"volume": 19.3}, "vCPU_hours": 0.32, "longest_run": "Our DFT code, PBE relaxation, unconverged (16 atoms, 45 k-points, 30 steps): 2.3 min on 4 vCPUs (Intel Xeon)"}, {"method": "PBEsol", "program": "our DFT code", "values": {"volume": 13.29}, "vCPU_hours": 0.14, "longest_run": "Our DFT code, PBEsol relaxation (16 atoms, 45 k-points, 17 steps): 44 s on 4 vCPUs (AMD EPYC)"}, {"method": "PBEsol", "program": "VASP 6.6.1", "values": {"volume": 12.69}}, {"method": "revPBE", "program": "our DFT code", "values": {"volume": 32.89}, "vCPU_hours": 0.53, "longest_run": "Our DFT code, revPBE relaxation (16 atoms, 24 k-points, 19 steps): 1.7 min on 4 vCPUs (AMD EPYC)"}, {"method": "RPBE", "program": "our DFT code", "values": {"volume": 29.93}, "vCPU_hours": 0.41, "longest_run": "Our DFT code, RPBE relaxation (16 atoms, 32 k-points, 21 steps): 1.9 min on 4 vCPUs (Intel Xeon)"}], "GGAs with dispersion forces": [{"method": "BEEF-vdW", "program": "VASP 6.6.1", "values": {"volume": 19.03}}, {"method": "optB86b-vdW", "program": "VASP 6.6.1", "values": {"volume": 12.23}}, {"method": "optB88-vdW", "program": "VASP 6.6.1", "values": {"volume": 12.92}}, {"method": "PBE+D3", "program": "our DFT code", "values": {"volume": 12.89}, "vCPU_hours": 0.11, "longest_run": "Our DFT code, PBE+D3 relaxation (16 atoms, 45 k-points, 13 steps): 23 s on 4 vCPUs (AMD EPYC)"}, {"method": "rev-vdW-DF2", "program": "VASP 6.6.1", "values": {"volume": 13.16}}, {"method": "revPBE+D3", "program": "our DFT code", "values": {"volume": 12.33}, "vCPU_hours": 0.15, "longest_run": "Our DFT code, revPBE+D3 relaxation (16 atoms, 45 k-points, 12 steps): 48 s on 4 vCPUs (Intel Xeon)"}, {"method": "rVV10", "program": "VASP 6.6.1", "values": {"volume": 13.08}}, {"method": "vdW-DF-cx", "program": "VASP 6.6.1", "values": {"volume": 11.67}}, {"method": "vdW-DF2", "program": "VASP 6.6.1", "values": {"volume": 15.97}}, {"method": "vdW-DF3-opt2", "program": "VASP 6.6.1", "values": {"volume": 12.45}}], "meta-GGAs": [{"method": "LAK", "program": "VASP 6.6.1", "values": {"volume": 13.68, "a": 8.675, "c": 5.818}, "notes_on_the_results": {"notes": ["Its relaxed structure has space group I4_1/amd, to within 0.1 Å."]}}, {"method": "MS2", "program": "VASP 6.6.1", "values": {"volume": 13.02}}, {"method": "OFR2", "program": "VASP 6.6.1", "values": {"volume": 11.43}}, {"method": "revTPSS", "program": "VASP 6.6.1", "values": {"volume": 12.47}}, {"method": "r²SCAN", "program": "our DFT code", "values": {"volume": 12.61}, "vCPU_hours": 0.22, "longest_run": "Our DFT code, r²SCAN relaxation (16 atoms, 45 k-points, 11 steps): 39 s on 4 vCPUs (AMD EPYC)"}, {"method": "r²SCAN", "program": "VASP 6.6.1", "values": {"volume": 12.61}}, {"method": "r²SCAN", "program": "ABINIT 10.8.3", "values": {"volume": 12.79}}, {"method": "r²SCAN+D3", "program": "our DFT code", "values": {"volume": 11.76}, "vCPU_hours": 0.23, "longest_run": "Our DFT code, r²SCAN+D3 relaxation (16 atoms, 45 k-points, 11 steps): 37 s on 4 vCPUs (AMD EPYC)"}, {"method": "r²SCAN+D4", "program": "our DFT code", "values": {"volume": 11.72}, "vCPU_hours": 0.21, "longest_run": "Our DFT code, r²SCAN+D4 relaxation (16 atoms, 45 k-points, 14 steps): 49 s on 4 vCPUs (AMD EPYC)"}, {"method": "r²SCAN+rVV10", "program": "our DFT code", "values": {"volume": 11.38}, "vCPU_hours": 0.64, "longest_run": "Our DFT code, r²SCAN+rVV10 relaxation (16 atoms, 32 k-points, 8 steps): 77 s on 4 vCPUs (AMD EPYC)"}, {"method": "r²SCAN-L", "program": "VASP 6.6.1", "values": {"volume": 13.44}}, {"method": "SCAN", "program": "VASP 6.6.1", "values": {"volume": 12.22}}], "hybrid functionals": [{"method": "B3LYP", "program": "our DFT code", "values": {"volume": 24.3}, "vCPU_hours": 5.1, "longest_run": "Our DFT code, B3LYP relaxation (16 atoms, 45 k-points, 32 steps): 17 min on 16 vCPUs (AMD EPYC)"}, {"method": "HSE06", "program": "our DFT code", "values": {"volume": 18.34}, "vCPU_hours": 4.4, "longest_run": "Our DFT code, HSE06 relaxation (16 atoms, 45 k-points, 19 steps): 15 min on 16 vCPUs (Intel Xeon)"}, {"method": "HSE06+D3", "program": "our DFT code", "values": {"volume": 13.16}, "vCPU_hours": 3.2, "longest_run": "Our DFT code, HSE06+D3 relaxation (16 atoms, 45 k-points, 14 steps): 7.9 min on 16 vCPUs (AMD EPYC)"}, {"method": "HSEsol", "program": "our DFT code", "values": {"volume": 14.43}, "vCPU_hours": 3.0, "longest_run": "Our DFT code, HSEsol relaxation (16 atoms, 45 k-points, 19 steps): 9.0 min on 16 vCPUs (AMD EPYC)"}, {"method": "PBE0", "program": "our DFT code", "values": {"volume": 18.2}, "vCPU_hours": 3.1, "longest_run": "Our DFT code, PBE0 relaxation (16 atoms, 45 k-points, 19 steps): 9.1 min on 16 vCPUs (AMD EPYC)"}, {"method": "r²SCAN0", "program": "our DFT code", "values": {"volume": 13.61}, "vCPU_hours": 1.6, "longest_run": "Our DFT code, r²SCAN0 relaxation (16 atoms, 45 k-points, 11 steps): 4.8 min on 16 vCPUs (AMD EPYC)"}, {"method": "r²SCANh", "program": "our DFT code", "values": {"volume": 13.18}, "vCPU_hours": 0.92, "longest_run": "Our DFT code, r²SCANh relaxation (16 atoms, 45 k-points, 8 steps): 2.2 min on 16 vCPUs (AMD EPYC)"}]}, "notes_on_the_results": {"notes_on_several_methods": [{"methods": ["LDA", "BLYP", "PBE", "PBEsol", "revPBE", "RPBE", "BEEF-vdW", "optB86b-vdW", "optB88-vdW", "PBE+D3", "rev-vdW-DF2", "revPBE+D3", "rVV10", "vdW-DF-cx", "vdW-DF2", "vdW-DF3-opt2", "MS2", "OFR2", "revTPSS", "r²SCAN", "r²SCAN+D3", "r²SCAN+D4", "r²SCAN+rVV10", "r²SCAN-L", "SCAN", "B3LYP", "HSE06", "HSE06+D3", "HSEsol", "PBE0", "r²SCAN0", "r²SCANh"], "note": "Its relaxed structure has space group I4_1/amd."}]}}